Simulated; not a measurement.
{"formula": "MgZrIrPt", "space_group": "F-43m", "property": "orbital make-up of the electronic states", "method": {"name": "r²SCAN, with Löwdin's projections of the states", "program": "our DFT code", "known_error": "In our tests on 61 crystals, our DFT code and VASP agreed within 0.05 eV on a centre and 1 point on a share nine times in ten, but another choice of orbitals often changes a share by 10 to 60% of itself, and typically moves a centre by 0.1 eV, or by 0.3 for an early metal's d and 0.7 for a metal's p."}, "notes": ["Our DFT code projects the states on free atoms' orbitals, made orthogonal by Löwdin's method, and our own script averages over energy, so counts and shares are approximate.", "A shell's centre is the mean energy of the middle 80% of its filled states, over all its element's atoms, and its marks are the means around their 10% and 90% points. Its count includes its share of the bonds, so a formally empty shell has one too.", "Energies are from the Fermi level, and states are counted down to −12 eV, or −17 for Zr 4d. A shell may have gaps between its marks, so its centre is a mean and needn't be a level. Weight in a distant band can pull a mark far out, and the centre too.", "Densities of states are of both spins, and are converged to about 5%, except beside narrow peaks and in dips. Those at the Fermi level are averaged over about 0.1 eV, so beside a steep edge they take in its tail.", "The rest of the states lies in shells that aren't named, such as most elements' outer s, or in no orbital, as between the atoms. Most metals' empty p shells aren't projected on, so their neighbours' counts and shares take in part of that weight.", "These states are calculated without spin–orbit coupling, which would split Ir 5d and Pt 5d."], "values": {"filled_shells": {"Zr 4d": {"electrons_per_atom": 3.1, "centre_eV": -3.47, "lower_mark_eV": -5.6, "upper_mark_eV": -0.8}, "Ir 5d": {"electrons_per_atom": 8.2, "centre_eV": -2.93, "lower_mark_eV": -4.8, "upper_mark_eV": -1.6}, "Pt 5d": {"electrons_per_atom": 9.1, "centre_eV": -3.99, "lower_mark_eV": -5.3, "upper_mark_eV": -2.1}}, "states_at_the_fermi_level_per_eV_per_atom": 0.47, "mean_states_per_eV_per_atom_in_ranges_from_the_fermi_level": {"−1.5 to 0 eV": 0.39, "−0.3 to 0 eV": 0.65, "0 to 0.3 eV": 0.51, "0 to 1.5 eV": 0.56}, "shares_at_the_fermi_level_percent": {"Ir 5d": 27, "Zr 4d": 25, "Pt 5d": 20, "the rest": 28}, "states_at_the_fermi_level_per_eV_per_atom_of_its_element": {"Zr 4d": 0.48, "Ir 5d": 0.5, "Pt 5d": 0.37}}, "structure": {"cell": {"a": 6.455}, "sites": [["Mg", "4a", 0, 0, 0], ["Zr", "4b", 0.5, 0.5, 0.5], ["Ir", "4c", 0.25, 0.25, 0.25], ["Pt", "4d", 0.75, 0.75, 0.75]], "relaxed_in": "r²SCAN", "starting_structure": "a calculated one from the Alexandria database"}, "ground_state": {"method": "r²SCAN", "program": "our DFT code", "energy_above_hull_meV_per_atom": 55, "magnetic_order": "none"}, "notes_on_the_results": {"notes": ["Within 1.5 eV of the Fermi level the density of states, per eV and atom and averaged over about 0.1 eV, is highest (0.72) at +1.20 eV. Within 1.5 eV of the Fermi level it is lowest (0.12) at −0.60 eV."]}, "run_times": {"this_property": ["Our DFT code, r²SCAN single point with density of states (4 atoms, 10×10×10 k-mesh, 18×18×18 k-mesh for the density of states): 24 s on 4 vCPUs (Intel Xeon)."]}}